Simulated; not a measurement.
{"formula": "Ba2MnF6", "space_group": "P-3m1", "property": "magnetic ground state among collinear orders", "method": {"name": "r²SCAN+U (U = 1.7 eV on Mn)", "program": "dft", "known_error": "On oxides and halides with a U in our tests, it told rightly whether a magnet has a net moment or is an antiferromagnet in 158 of 184, missed measured ordered moments by 0.3 μB on average, and gave an order to 10 of 11 that really have none. Its competing phases and elements may have used one too. Put on one zero, their energies agreed within 0.13 meV per atom in nine of ten, but about one magnetic run in fifty ended in another state."}, "notes": ["The moments are spins alone, and a site's is that within a sphere whose radius is about 0.4 of its atom's shortest bond.", "In our tests on five chlorides and bromides, the gap in r²SCAN with a U was up to 1.5 eV too narrow. We have tested no fluoride, whose gap may be several eV too narrow."], "caution": "Some of these results are doubtful; see the notes after them.", "structure": {"cell": {"a": 5.949, "c": 4.426}, "sites": [["Ba", "2d", "1/3", "2/3", 0.2677], ["Mn", "1a", 0, 0, 0], ["F", "6i", 0.1768, 0.8232, 0.7619]], "relaxed_in": "r²SCAN+U (U = 1.7 eV on Mn)", "starting_structure": "a calculated one from the Alexandria database"}, "values": {"magnetic_order": "antiferromagnetic", "kind_of_order_is_decided_in_this_method": false, "net_moment_μB_per_formula_unit": 0.0, "site_moments_μB": {"Mn": [4.24, -4.24], "F": [0.03, -0.03]}, "list_of_orders": [{"order": "the ground state's order (spins opposed in all of the Mn–Mn pairs at 4.43 Å and 2/3 at 5.95 Å)", "energy_meV_per_magnetic_atom": -0.5}, {"order": "spins opposed in none of the Mn–Mn pairs at 4.43 Å and 2/3 at 5.95 Å", "energy_meV_per_magnetic_atom": -0.3}, {"order": "spins opposed in all of the Mn–Mn pairs at 4.43 Å and none at 5.95 Å", "energy_meV_per_magnetic_atom": -0.2}, {"order": "parallel spins", "energy_meV_per_magnetic_atom": 0}]}, "ground_state": {"method": "r²SCAN+U", "program": "dft", "energy_above_hull_meV_per_atom": 12}, "notes_on_the_results": {"notes": ["By their coarse meshes of k-points, the list's energies can be several meV off.", "The lowest orders that were compared lie within 1 meV per magnetic atom of each other, so in this method the crystal would order only below about 10 K, if at all, unless other pairs of spins couple more strongly.", "The magnetic order is undecided, since the lowest states are too close to rank with confidence. One of them has a net moment of 5.0 μB per formula unit, and the values are for another. Spins are opposed in all of the Mn–Mn pairs at 4.43 Å and in 2/3 at 5.95 Å. The spins form alternating (011) layers, 3.4 Å apart.", "This is the lowest state found from four collinear starts. The list's distances and energies, per Mn, are from rougher runs with fewer k-points, on the structure relaxed from parallel spins. With the full k-points, and relaxed only where that promised a gain, this state lies 0.5 meV per Mn below parallel spins. Relaxing this order promised next to no gain, so its structure is the one to which the parallel start relaxed. The gap depends on the order: in r²SCAN+U and on the same k-points, another state, with a net moment of 5.0 μB per formula unit, has a gap that is 0.17 eV narrower."]}}